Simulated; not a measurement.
{"formula": "C11H10CdN2O5", "space_group": "P-1", "property": "electric field gradients and quadrupole couplings", "method": {"name": "r²SCAN+rVV10", "program": "dft", "known_error": "In our tests on 74 crystals, 83 quadrupole couplings of various elements lay typically 10% from the measured ones, and within 25% four times in five, though small ones can be far off."}, "notes": ["The gradients are for atoms at rest. Vzz is the tensor's principal value of largest size. A coupling is the size of eQVzz/h, for the isotope's tabulated quadrupole moment Q (Stone, IAEA, INDC(NDS)-0833, 2021). A site's number counts its element's sites in the structure's order.", "Our tests had no ²H, and no ¹⁴N in a molecule. Where water or a CH₃, NH₃ or NH₄ group turns, a measured coupling is an average, and can be far smaller.", "The remaining notes are on the crystal's structure and ground state.", "The gap in r²SCAN+rVV10 is typically 20 to 30% too narrow, by our tests."], "caution": "Some of these results are doubtful; see the notes after them.", "values": {"sites": {"N1": {"Vzz_1e21_V_per_m2": -3.67, "asymmetry": 0.61, "Vzz_axis": "at 90° to the line to its nearest atom, an H", "isotope": "14N", "quadrupole_coupling_size_MHz": 1.81, "highest_NQR_line_MHz": 1.64}, "N2": {"Vzz_1e21_V_per_m2": -4.93, "asymmetry": 0.46, "Vzz_axis": "at 52° to its shortest bond (to C)", "isotope": "14N", "quadrupole_coupling_size_MHz": 2.43, "highest_NQR_line_MHz": 2.1}, "H1": {"Vzz_1e21_V_per_m2": 2.96, "asymmetry": 0.1, "isotope": "2H", "quadrupole_coupling_size_MHz": 0.205, "highest_NQR_line_MHz": 0.158}, "H2": {"Vzz_1e21_V_per_m2": 2.88, "asymmetry": 0.06, "isotope": "2H", "quadrupole_coupling_size_MHz": 0.199, "highest_NQR_line_MHz": 0.152}, "H3": {"Vzz_1e21_V_per_m2": 2.95, "asymmetry": 0.1, "isotope": "2H", "quadrupole_coupling_size_MHz": 0.204, "highest_NQR_line_MHz": 0.158}, "H4": {"Vzz_1e21_V_per_m2": 2.94, "asymmetry": 0.08, "isotope": "2H", "quadrupole_coupling_size_MHz": 0.203, "highest_NQR_line_MHz": 0.156}, "H5": {"Vzz_1e21_V_per_m2": 2.9, "asymmetry": 0.05, "isotope": "2H", "quadrupole_coupling_size_MHz": 0.2, "highest_NQR_line_MHz": 0.153}, "H6": {"Vzz_1e21_V_per_m2": 2.88, "asymmetry": 0.04, "isotope": "2H", "quadrupole_coupling_size_MHz": 0.199, "highest_NQR_line_MHz": 0.151}, "H7": {"Vzz_1e21_V_per_m2": 2.69, "asymmetry": 0.17, "isotope": "2H", "quadrupole_coupling_size_MHz": 0.186, "highest_NQR_line_MHz": 0.147}, "H8": {"Vzz_1e21_V_per_m2": 3.39, "asymmetry": 0.13, "isotope": "2H", "quadrupole_coupling_size_MHz": 0.234, "highest_NQR_line_MHz": 0.183}, "H9": {"Vzz_1e21_V_per_m2": 3.72, "asymmetry": 0.1, "isotope": "2H", "quadrupole_coupling_size_MHz": 0.257, "highest_NQR_line_MHz": 0.199}, "H10": {"Vzz_1e21_V_per_m2": 2.96, "asymmetry": 0.04, "isotope": "2H", "quadrupole_coupling_size_MHz": 0.204, "highest_NQR_line_MHz": 0.155}, "Cd": {"Vzz_1e21_V_per_m2": -12.1, "asymmetry": 0.03}, "C1": {"Vzz_1e21_V_per_m2": -1.85, "asymmetry": 0.08}, "C2": {"Vzz_1e21_V_per_m2": -2.41, "asymmetry": 0.47}, "C3": {"Vzz_1e21_V_per_m2": -2.2, "asymmetry": 0.04}, "C4": {"Vzz_1e21_V_per_m2": 2.98, "asymmetry": 0.02}, "C5": {"Vzz_1e21_V_per_m2": 3.44, "asymmetry": 0.11}, "C6": {"Vzz_1e21_V_per_m2": 3.52, "asymmetry": 0.08}, "C7": {"Vzz_1e21_V_per_m2": 2.27, "asymmetry": 0.53}, "C8": {"Vzz_1e21_V_per_m2": 2.27, "asymmetry": 0.54}, "C9": {"Vzz_1e21_V_per_m2": 3.53, "asymmetry": 0.02}, "C10": {"Vzz_1e21_V_per_m2": 3.87, "asymmetry": 0.37}, "C11": {"Vzz_1e21_V_per_m2": 3.74, "asymmetry": 0.36}, "O1": {"Vzz_1e21_V_per_m2": -12.5, "asymmetry": 0.85, "isotope": "17O", "quadrupole_coupling_size_MHz": 7.73, "highest_NQR_line_MHz": 2.1}, "O2": {"Vzz_1e21_V_per_m2": -12.0, "asymmetry": 0.6, "isotope": "17O", "quadrupole_coupling_size_MHz": 7.45, "highest_NQR_line_MHz": 2.11}, "O3": {"Vzz_1e21_V_per_m2": 10.0, "asymmetry": 0.98, "isotope": "17O", "quadrupole_coupling_size_MHz": 6.21, "highest_NQR_line_MHz": 1.65}, "O4": {"Vzz_1e21_V_per_m2": -10.3, "asymmetry": 0.85, "isotope": "17O", "quadrupole_coupling_size_MHz": 6.37, "highest_NQR_line_MHz": 1.73}, "O5": {"Vzz_1e21_V_per_m2": -12.4, "asymmetry": 0.61, "isotope": "17O", "quadrupole_coupling_size_MHz": 7.69, "highest_NQR_line_MHz": 2.17}}}, "structure": {"cell": {"a": 8.026, "b": 8.144, "c": 10.204, "alpha": 65.09, "beta": 68.54, "gamma": 78.32}, "sites": [["N", "2i", 0.1017, 0.0602, 0.1484], ["N", "2i", 0.1555, 0.0479, 0.6873], ["H", "2i", 0.0402, 0.1055, 0.8879], ["H", "2i", 0.0285, 0.4872, 0.1871], ["H", "2i", 0.1581, 0.1908, 0.2705], ["H", "2i", 0.1692, 0.9384, 0.5253], ["H", "2i", 0.1714, 0.5513, 0.909], ["H", "2i", 0.1663, 0.5837, 0.3192], ["H", "2i", 0.2106, 0.0933, 0.0507], ["H", "2i", 0.2865, 0.5549, 0.4932], ["H", "2i", 0.2965, 0.5005, 0.6516], ["H", "2i", 0.4267, 0.166, 0.1023], ["Cd", "2i", 0.412, 0.1809, 0.5934], ["C", "2i", 0.0341, 0.0384, 0.819], ["C", "2i", 0.0657, 0.1156, 0.2662], ["C", "2i", 0.095, 0.9515, 0.6325], ["C", "2i", 0.1509, 0.5585, 0.1232], ["C", "2i", 0.2288, 0.5963, 0.9684], ["C", "2i", 0.2287, 0.6131, 0.1985], ["C", "2i", 0.3812, 0.6971, 0.8867], ["C", "2i", 0.3845, 0.7088, 0.1187], ["C", "2i", 0.4572, 0.7535, 0.9623], ["C", "2i", 0.4618, 0.7469, 0.7194], ["C", "2i", 0.4713, 0.7643, 0.1995], ["O", "2i", 0.2514, 0.4585, 0.595], ["O", "2i", 0.3753, 0.1742, 0.8666], ["O", "2i", 0.3843, 0.7465, 0.3369], ["O", "2i", 0.4314, 0.6543, 0.6583], ["O", "2i", 0.4407, 0.1182, 0.3589]], "relaxed_in": "r²SCAN+rVV10", "starting_structure": "a measured one from the Crystallography Open Database"}, "ground_state": {"method": "r²SCAN+rVV10", "program": "dft", "energy_above_hull_meV_per_atom": 155, "magnetic_order": "none"}, "notes_on_the_results": {"notes": ["By Löwdin's projections, N1's p orbital along the axis of Vzz holds 1.47 electrons, and the two across it 1.26 each on average; N2's p orbital along the axis of Vzz holds 1.55 electrons, and the two across it 1.23 each on average. These counts move charge from anions to cations, so they compare only between sites with like neighbours, and to about 0.03 electron. In our tests such counts followed large changes of a gradient, but not always those of about 10%.", "Where the asymmetry is near 1, Vzz's sign and axis say little.", "The remaining notes are on the crystal's structure and ground state.", "Its volume ends 6% smaller than in the measured structure from which it began. The calculation leaves out thermal and zero-point expansion."]}, "run_times": {"this_property": ["r²SCAN+rVV10 single point with electric field gradients (58 atoms, 80 k-points): 28 s on 16 vCPUs (AMD EPYC).", "r²SCAN+rVV10 single point (58 atoms, 80 k-points): 41 s on 16 vCPUs (AMD EPYC).", "Together these used 18 vCPU-minutes."]}}